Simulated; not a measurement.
{"film": "amorphous In–Ga–Zn oxide (In:Ga:Zn = 1:1:2)", "defect": "an oxygen vacancy", "method": "Plane-wave PAW DFT in VASP 6.6.1, with the potentials In_d, Ga_d_GW, Zn, O and H, at 450 eV, in a periodic amorphous cell of about 72 metal atoms, made self-consistent at the one k-point (¼, ¼, ¼). Each run begins with a rough one in PBEsol, which in a charged cell gives a BRMIX warning, as it starts from neutral atoms. Every run is a single point at a structure that r²SCAN relaxed in our DFT code, in a cell that a learned potential had quenched. A defect's structure is a minimum from a search about one site. It needn't be the lowest there, nor its charge the stable one. The cell has one defect for about 100 O, and a uniform background cancels any charge. Its O are matched to the perfect film's by the least movement, which also names any vacant site, and a distance from the defect is from the nearest of that site and its H. r²SCAN and LAK are meta-GGAs, and HSE06 is a screened hybrid. A shift is a core electron's binding energy, as XPS sees it, less its element's mean in the perfect cell. An initial-state shift has no hole, and is that of the depth of r²SCAN's 1s level, for the metals too. A shift with the hole comes from the cost in total energy of taking an electron from one atom's O 1s, In 3d, Ga 2p or Zn 2p shell and out of the cell, while the valence electrons relax, without spin, and the atoms and the other core electrons are held. That cost less the 1s level's depth is set against its mean over eight O, or two atoms of that metal, drawn at random from the perfect cell, and the difference is added to the initial-state shift. A defect's cell is aligned with the perfect one on the levels of the half of the atoms that lie furthest from the defect. The atoms described are any hydroxyl's O, the nearest metal to any H on metal and, where electrons are trapped, the nearby metal or pair of metals whose spheres gain most s electrons in r²SCAN. Beside an H, those must also match the metals that hold the electrons in our DFT code. If that leaves no O or no metal, the most changed one is added, which is that within 4 Å whose 1s level the defect moves most, up or down. In, Ga and Zn count as bonded to O within 2.65, 2.35 and 2.5 Å, and to H within 2.45, 2.2 and 2.25, and H to O within 1.3.", "film's_making": "The film is modelled by 8 cubic, periodic and stoichiometric cells of 162 atoms, with no surface and no hydrogen of their own. A learned potential cooled each from a melt, at 30 K/ps from 1,900 to 700 K, at no pressure. Most compositions were cooled more slowly, but those like this one then tend to crystallise. r²SCAN relaxed the cells to zero pressure, though a cube keeps a shear stress of about 1 GPa, and aged them: it put a vacancy (neutral, and +2) or a proton at each O, or a hydride beside each metal atom, relaxed, undid that and relaxed again, and kept any form that was over 0.04 eV lower with no O–O or metal–metal bond. A wider search can still find lower ones. A sputtered or ALD film isn't made so, and its structure may differ.", "known_errors": "An initial-state shift can have the wrong sign beside a defect: in our first 450 or so defects, r²SCAN's hole added 0.4 to 1.0 eV at a hydroxyl, and took 0.3 to 1.0 eV from a metal with trapped electrons, 0.2 ± 0.1 from a hydride's metal and 0.1 ± 0.2 from an O beside a vacancy. Beside a charged defect that was alone, with no free carriers, the shifts would be roughly 0.2 eV higher for each positive charge and lower for each negative one, which can be 100% of them, and that isn't added. The few drawn atoms leave the zero of the shifts with a hole unsure by about 0.04 eV, or 8% of a shift of 0.5 eV. In five defects' cells, a cutoff of 600 eV or four k-points moved r²SCAN's shifts by at most 0.01 eV, or 2% of their mean size. Between gases, such shifts were within about 5% of those of PySCF with all electrons, though each metal had only two or three gases. No larger cell was tried, and no second code has repeated a film.", "lab_check": "Against hydroxyls' measured O 1s shifts in eight crystalline hydroxides and oxyhydroxides, r²SCAN's were 14% (0.16 eV) off on average, mostly too small, which passes our bar of 25%. LAK's and HSE06's were 12% off. In amorphous InGaZnO₄, ZnGa₂O₄ and ZnAl₂O₄, seven separations of O 1s from a metal's line, less the same in that metal's own oxide, were 92% (0.23 eV) off in r²SCAN, which misses that bar, though the sources themselves scatter by 0.1 to 0.3 eV. The shifts of metal–metal bonds in GaSe and InSe had the right sign and were 33% too small, but are too few for a test. No shift at a vacancy or a hydride was checked.", "series": "XPS shifts: oxygen vacancies in amorphous In–Ga–Zn oxide (In:Ga:Zn = 1:1:2)", "cell": {"name": "cell 3, site 109", "atoms_with_no_defect": "In18 Ga18 Zn36 O90", "side_Å": 12.61, "film's_density_g/cm³": 5.67}, "charge": "0", "metals_about_the_vacant_site_in_the_perfect_film": "In2Zn2", "atoms_within_4_Å_of_the_defect_or_described_below,_by_their_numbers_in_this_cell,_xyz_in_Å": "the vacant site: 0.00 0.00 0.00; Zn 50: 1.01 -1.30 0.17; In 7: -0.22 0.78 1.51; In 16: -1.72 -0.33 -1.56; O 158: 1.71 -1.45 -1.67; O 135: -1.55 1.80 -1.52; O 157: 1.32 2.37 1.00; Zn 63: 2.29 1.80 -0.57; O 147: -3.15 -0.32 0.25; O 116: 2.58 -1.37 1.30; O 74: 0.40 -3.16 0.38; O 124: 1.57 1.74 -2.35; O 153: -1.84 2.45 1.36; O 143: -1.64 -0.09 2.95; O 127: -1.70 -2.46 -1.64; Ga 22: -0.03 2.59 -2.30; O 125: -0.49 -0.15 -3.48; Zn 65: -2.60 -1.47 1.97; Zn 61: 1.75 -0.18 -3.14; O 128: 1.03 0.97 3.36; Ga 25: -1.30 -3.53 -0.14; O 160: 3.75 0.67 -0.44; Zn 42: -3.53 1.45 0.96", "about_this_form": ["This form is a minimum in r²SCAN, but not in HSE06. Relaxing it in HSE06 in our DFT code led to another structure, with a move of 0.5 Å. All values here, HSE06's included, are at r²SCAN's structure."], "atoms": [{"line": "O 1s of atom 143", "is": "the most changed O within 4 Å", "neighbours_(and_how_many_O_each_metal_has)": "Zn at 1.95 Å (5 O), Zn at 1.96 Å (4 O), Zn at 2.07 Å (4 O), In at 2.20 Å (4 O)", "from_the_defect_Å": 3.38, "in_the_perfect_film": "Zn at 1.95 Å (5 O), Zn at 1.99 Å (4 O), In at 2.10 Å (5 O), Zn at 2.12 Å (4 O)", "moved_from_there_Å": 0.03, "initial-state_shift_in_r²SCAN_eV": 0.18, "of_which_the_change_from_the_perfect_film_eV": -0.24, "shift_with_the_hole_eV": {"r²SCAN": -0.09, "LAK": -0.1, "HSE06": -0.11}}, {"line": "In 3d of atom 7", "is": "a metal with a share of the trapped electrons", "neighbours": "O at 2.20, 2.24, 2.27 and 2.33 Å; nearest metal Zn at 2.77 Å", "from_the_defect_Å": 1.72, "in_the_perfect_film": "O at 2.10, 2.11, 2.15, 2.17 and 2.19 Å; nearest metal Zn at 3.08 Å", "moved_from_there_Å": 0.41, "s_electrons_gained_in_r²SCAN": 0.14, "initial-state_shift_in_r²SCAN_eV": 0.43, "of_which_the_change_from_the_perfect_film_eV": 0.1, "shift_with_the_hole_eV": {"r²SCAN": -0.14, "LAK": -0.12, "HSE06": -0.19}}], "other_atoms_within_4_Å": {"columns": "the atom (and its neighbours), its distance from the defect in Å, its initial-state shift in r²SCAN, and the change in that from the perfect film, in eV", "rows": ["Zn 50 (3 O, was 4 O) 1.66 0.21 0.81", "In 16 (5 O, was 6 O) 2.34 0.74 0.35", "O 158 (GaZn2) 2.79 -0.60 -0.02", "O 135 (InGaZn) 2.82 0.56 0.20", "O 157 (In3Zn) 2.89 0.24 -0.02", "Zn 63 (4 O) 2.97 0.21 0.16", "O 147 (In2Zn2) 3.17 0.08 0.01", "O 116 (In2Zn) 3.20 -0.75 -0.14", "O 74 (GaZn2) 3.21 -0.75 -0.09", "O 124 (GaZn2) 3.32 0.15 0.18", "O 153 (In2GaZn) 3.35 0.66 -0.18", "O 127 (In2Ga) 3.40 0.28 0.10", "Ga 22 (4 O) 3.47 0.17 0.05", "O 125 (InGaZn2) 3.52 0.20 -0.02", "Zn 65 (5 O) 3.58 0.17 -0.01", "Zn 61 (5 O) 3.60 -0.37 -0.11", "O 128 (In4) 3.65 0.03 -0.10", "Ga 25 (4 O) 3.76 -0.47 -0.02", "O 160 (GaZn2) 3.84 -0.32 0.09", "Zn 42 (4 O) 3.93 0.28 -0.08"]}, "initial-state_shifts_in_r²SCAN_of_the_cell's_89_O": {"mean_change_from_the_perfect_film_of_the_13_within_4_Å_eV": -0.02, "greatest_eV": {"here": 0.73, "at_the_same_sites_in_the_perfect_film": 0.83}, "number_over_+0.8_eV": {"here": 0, "at_the_same_sites_in_the_perfect_film": 1}}, "mean_seconds_for_one_hole_on_16_vCPUs,_with_the_last_two_starting_from_r²SCAN's_orbitals": {"the start in PBEsol": 218, "r²SCAN": 356, "LAK": 459, "HSE06": 2578}, "run_times": ["r²SCAN ground state, with core levels and field gradients, in VASP, 2 runs (161 to 162 atoms): 491 to 726 s each on 16 vCPUs (AMD EPYC, Intel Xeon).", "single points with a core hole in r²SCAN, then LAK, then HSE06, in VASP, 2 runs (161 atoms): 3,534 to 3,693 s each on 16 vCPUs (AMD EPYC, Intel Xeon).", "LAK ground state, with core levels and field gradients, in VASP (161 atoms): 582 s on 16 vCPUs (Intel Xeon).", "HSE06 ground state, with core levels and field gradients, in VASP (161 atoms): 2,576 s on 16 vCPUs (AMD EPYC)."]}